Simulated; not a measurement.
{"series": "Ti adatoms on Mo(110), under strain", "what_changes": "the biaxial strain", "about": "These values are gathered from the members' own records, and the series may have further members that aren't given here. A pair of members is compared in the methods that have both. The methods disagree on it if two put it in opposite orders, each by more than any stated margin, and it's otherwise too close to tell if one is within that margin. Signs are counted likewise. A percentage is null where the mean size is within the margin. Agreement between methods doesn't show that they're right.", "quantities": [{"quantity": "barrier for hopping, in the easiest direction, in eV", "methods_and_checks": [{"for": ["3% of biaxial compression", "1.5% of biaxial compression", "1.5% of biaxial tension", "3% of biaxial tension"], "about": "Plane-wave PAW in the DFT code. Sites and paths were searched on a learned potential that was corrected to each member's first method, and were converged in every semilocal one, while any hybrid's values are single points. A barrier for hopping is the highest saddle on the lowest route that was found from the adatom's lowest site to a copy of it, less that site's energy. On flat faces, mostly of metals, r²SCAN+rVV10's barriers have a median error of 26% against 87 measurements, which misses our mark of 20%. No strained, capped, alloyed or partly covered metal was among them."}, {"for": ["no strain"], "about": "Plane-wave PAW in the DFT code. Sites and paths were searched on a learned potential that was corrected to each member's first method, and were converged in every semilocal one, while any hybrid's values are single points. A barrier for hopping is the highest saddle on the lowest route that was found from the adatom's lowest site to a copy of it, less that site's energy. On flat faces, mostly of metals, r²SCAN+rVV10's barriers have a median error of 26% against 87 measurements, which misses our mark of 20%."}], "members": [{"member": "3% of biaxial compression", "r²SCAN+rVV10": 0.355, "PBEsol": 0.289, "RPBE": 0.315}, {"member": "1.5% of biaxial compression", "r²SCAN+rVV10": 0.364, "PBEsol": 0.305, "RPBE": 0.325}, {"member": "no strain", "r²SCAN+rVV10": 0.369, "PBEsol": 0.314, "RPBE": 0.33}, {"member": "1.5% of biaxial tension", "r²SCAN+rVV10": 0.37, "PBEsol": 0.313, "RPBE": 0.327}, {"member": "3% of biaxial tension", "r²SCAN+rVV10": 0.366, "PBEsol": 0.306, "RPBE": 0.318}], "agreement": {"margin": 0.02, "all methods": {"on_each_member's_sign": {"agree": 5, "disagree": 0}, "on_each_pair's_order": {"agree": 0, "disagree": 0, "too_close_to_tell": 10}}, "PBEsol against r²SCAN+rVV10": {"on_each_member's_sign": {"agree": 5, "disagree": 0}, "on_each_pair's_order": {"agree": 0, "disagree": 0, "too_close_to_tell": 10}, "mean_difference": -0.0594, "mean_absolute_difference_as_percent_of_the_mean_size": 16.3, "mean_absolute_difference_in_changes_between_members_as_percent_of_their_mean_size": null}, "RPBE against r²SCAN+rVV10": {"on_each_member's_sign": {"agree": 5, "disagree": 0}, "on_each_pair's_order": {"agree": 0, "disagree": 0, "too_close_to_tell": 10}, "mean_difference": -0.0418, "mean_absolute_difference_as_percent_of_the_mean_size": 11.5, "mean_absolute_difference_in_changes_between_members_as_percent_of_their_mean_size": null}}}, {"quantity": "adsorption energy, in eV", "methods_and_checks": ["Plane-wave PAW in the DFT code. Sites and paths were searched on a learned potential that was corrected to each member's first method, and were converged in every semilocal one, while any hybrid's values are single points. An adsorption energy is from the clean slab and the free atom, and is negative where the atom binds. Against 26 measured adsorption energies of metal atoms, nearly all on metals, r²SCAN+rVV10's median error is 26% (0.53 eV; always guessing the measured median gives 15%), and it binds too strongly in 21. That misses our mark of 10%."], "members": [{"member": "3% of biaxial compression", "r²SCAN+rVV10": -4.83, "PBEsol": -5.635, "RPBE": -4.675}, {"member": "1.5% of biaxial compression", "r²SCAN+rVV10": -4.838, "PBEsol": -5.627, "RPBE": -4.666}, {"member": "no strain", "r²SCAN+rVV10": -4.829, "PBEsol": -5.622, "RPBE": -4.655}, {"member": "1.5% of biaxial tension", "r²SCAN+rVV10": -4.84, "PBEsol": -5.637, "RPBE": -4.666}, {"member": "3% of biaxial tension", "r²SCAN+rVV10": -4.855, "PBEsol": -5.658, "RPBE": -4.678}], "agreement": {"margin": 0.02, "all methods": {"on_each_member's_sign": {"agree": 5, "disagree": 0}, "on_each_pair's_order": {"agree": 1, "disagree": 0, "too_close_to_tell": 9}}, "PBEsol against r²SCAN+rVV10": {"on_each_member's_sign": {"agree": 5, "disagree": 0}, "on_each_pair's_order": {"agree": 2, "disagree": 0, "too_close_to_tell": 8}, "mean_difference": -0.797, "mean_absolute_difference_as_percent_of_the_mean_size": 16.5, "mean_absolute_difference_in_changes_between_members_as_percent_of_their_mean_size": null}, "RPBE against r²SCAN+rVV10": {"on_each_member's_sign": {"agree": 5, "disagree": 0}, "on_each_pair's_order": {"agree": 1, "disagree": 0, "too_close_to_tell": 9}, "mean_difference": 0.17, "mean_absolute_difference_as_percent_of_the_mean_size": 3.5, "mean_absolute_difference_in_changes_between_members_as_percent_of_their_mean_size": null}}}]}